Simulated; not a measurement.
{"formula": "Ti12Zn3Ga", "space_group": "P4/mmm", "property": "relaxed structure and formation energy", "method": {"name": "r²SCAN", "program": "dft", "known_error": "On alloys and other crystals with few anions or none in our tests, it missed measured formation enthalpies by 0.05 eV per atom and volumes by 1.5% on average. Its competing phases and elements may have used any of our builds. Put on one zero, their energies agreed within 0.13 meV per atom in nine of ten, but about one magnetic run in fifty ended in another state."}, "notes": ["A learned potential took the relaxation's first steps, and DFT finished it. No distortion of lower symmetry was looked for, except any that an order of spins or orbitals brings, so the crystal may be unstable against one.", "The hull is built from a list of measured and predicted phases of these elements, in the same method. Most of those were relaxed by a learned potential and then loosely by DFT, which in a few left the potential's cell as it was.", "In our tests the cohesive energies of 22 transition metals missed by 0.4 eV per atom on average, and a compound carries its elements' errors in proportion.", "The states at the Fermi level are averaged over about 0.1 eV.", "A label such as Ti1 counts that element's sites, in the structure's order.", "The formation energy is relative to ω-Ti (lower in r²SCAN than its usual form), hcp Zn and α-Ga.", "Our list of phases has no other structure of this formula, so none was compared.", "r²SCAN can give a metal moments that are too large, or that the real one lacks, and can choose the wrong order."], "structure": {"cell": {"a": 4.022, "c": 15.971}, "sites": [["Ti", "1a", 0, 0, 0], ["Ti", "1b", 0, 0, 0.5], ["Ti", "2g", 0, 0, 0.2497], ["Ti", "4i", 0, 0.5, 0.1251], ["Ti", "4i", 0, 0.5, 0.3754], ["Zn", "1c", 0.5, 0.5, 0], ["Zn", "2h", 0.5, 0.5, 0.2495], ["Ga", "1d", 0.5, 0.5, 0.5]], "relaxed_in": "r²SCAN", "before_relaxation": {"source": "a calculated one from the Alexandria database", "space_group": "P4/mmm", "cell": {"a": 4.017, "c": 16.05}, "sites": [["Ti", "1a", 0, 0, 0], ["Ti", "1b", 0, 0, 0.5], ["Ti", "2g", 0, 0, 0.2497], ["Ti", "4i", 0, 0.5, 0.1251], ["Ti", "4i", 0, 0.5, 0.3755], ["Zn", "1c", 0.5, 0.5, 0], ["Zn", "2h", 0.5, 0.5, 0.2496], ["Ga", "1d", 0.5, 0.5, 0.5]]}}, "values": {"formation_energy_eV_per_atom": -0.172, "energy_above_hull_meV_per_atom": 16, "cohesive_energy_eV_per_atom": 4.14, "band_gap_eV": 0.0, "states_at_fermi_level_per_eV_per_atom": 0.87, "unenhanced_sommerfeld_coefficient_mJ_per_K2_per_mol_of_atoms": 2.04, "density_g_per_cm3": 5.4, "volume_Å3_per_atom": 16.15, "magnetic_order": "antiferromagnetic", "kind_of_order_is_decided_in_this_method": true, "net_moment_μB_per_formula_unit": 0.0, "dimensions_of_bonding": 3, "is_polar": false, "nearest_neighbours_Å": {"Ti–Ga": 2.83, "Ti–Ti": 2.83, "Ti–Zn": 2.83}, "neighbours": {"Ti1, Ti3 and Ti4": "8 Ti at 2.83 to 2.84 Å and 4 Zn at 2.83 to 2.84 Å [cuboctahedron]", "Ti2": "8 Ti at 2.83 Å and 4 Ga at 2.84 Å [cuboctahedron]", "Ti5": "8 Ti (2 at 2.83 and 6 at 2.84 Å), 2 Ga at 2.83 Å and 2 Zn at 2.84 Å [cuboctahedron]", "Zn1 and Zn2": "12 Ti at 2.83 to 2.84 Å [cuboctahedron]", "Ga": "12 Ti (8 at 2.83 and 4 at 2.84 Å) [cuboctahedron]"}, "shortest_distances_of_other_pairs_Å": {"Zn–Zn": 3.98}, "lowest_mixture_of_other_formulas": [{"formula": "Ti2Zn", "space_group": "I4/mmm", "share_of_atoms": 0.562, "formation_energy_eV_per_atom": -0.18, "structure_is_from": "the Materials Project"}, {"formula": "Ti3Ga", "space_group": "P6_3/mmc", "share_of_atoms": 0.25, "formation_energy_eV_per_atom": -0.346, "structure_is_from": "the Materials Project"}, {"formula": "Ti", "share_of_atoms": 0.188}], "energy_above_that_mixture_meV_per_atom": 16}, "run_times": {"relaxation_and_ground_state": ["The learned potential PET-MAD, first guess at the structure, which DFT may not use (16 atoms): 11 s on 4 vCPUs (Intel Xeon).", "r²SCAN single point, 3 runs (16 atoms): from 8 s (196 k-points, light settings) to 20 s (32 k-points, spin-polarised) on 4 vCPUs (AMD EPYC), summing to 44 s.", "r²SCAN single point, 14 runs (16 atoms): from 12 s to 78 s (both of those: 196 k-points, spin-polarised, light settings) on 16 vCPUs, summing to 5.5 min.", "r²SCAN relaxation, 5 runs (16 atoms, 243 k-points, spin-polarised): from 30 s to 42 s (both of those: 5 steps) on 16 vCPUs (AMD EPYC), summing to 2.9 min.", "r²SCAN single point with band energies (16 atoms, 864 k-points, bands at 103 k-points, spin-polarised): 86 s on 16 vCPUs (AMD EPYC).", "Together these used 2.7 vCPU-hours."]}}